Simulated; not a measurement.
{"fragment": "H2", "formula": "H2", "covered_by": "PF3*, 4 in the cell, or 3.6 a nm²", "face": "Mo(110)", "about": "Part of a network of reactions for the thermal atomic layer deposition of Mo on itself. The slab was cut from the crystal at rev-vdW-DF2's lattice (a = 3.149 Å), and is 6.7 Å thick, with its lowest 50% of atoms held. In rev-vdW-DF2's tests of this slab with Cl, CO and an adatom, a finer k-mesh than the energies' moved an energy of adsorption by up to 0.03 eV (1.5%), a wider cell (where the site was the same) by 0.02 eV (0.8%), and more held layers by 0.02 eV (0.9%), where the percentages are of those energies' mean size. ", "method": "Plane-wave PAW DFT in our DFT code. rev-vdW-DF2 made the structures and vibrations, from starts that learned potentials proposed, and r²SCAN+rVV10, optB88-vdW and RPBE are single points on those structures. optB88-vdW is close kin to rev-vdW-DF2, so their agreement shows little. RPBE has no dispersion, so it binds large fragments too weakly, to the slab and to each other. A star marks what is adsorbed. Energies are electronic, with no zero-point energy unless they say so. PET-MAD ran with D3 dispersion. The slab is Mo64, with its lowest 32 atoms held, in a cell of 1.12 nm² by 25 Å, with a dipole correction. Its k-mesh is 2×2 shifted for structures and 3×3 for energies, which are extrapolated from a Gaussian smearing of 0.2 eV. Each energy had a search for lower electronic states. rev-vdW-DF2's also tested for a magnet, and the other methods have spin only where it found one. In a bond or a structure the slab's atoms are marked (s) and the layer's (l), and z is from the slab's highest atom under the layer alone. Atoms count as bonded within 1.22 times the sum of their covalent radii plus 0.1 Å, and hollows of different stacking aren't told apart. Wavenumbers are with the slab held still, so by the reduced mass the stretch of a bond to one of its atoms is too low, by up to about half where that atom is much the lighter. The layer is held still too, so the stretch of a heavy atom's bond to one of its light atoms can be several times too low. The layer's copies are spectators, and whatever the equation names is added to them. Every structure has that same count, which stay whole on the slab but are arranged anew, and its energy is taken against the layer alone, as its own search arranged it, which needn't be the lowest way. What is added can squeeze the spectators into the rest of a small cell, which can cost more than on a wide face at this coverage. Only a metal atom that is added, bare or in a complex, may bond to spectators, and not if one of its ligands is their like. Any other bond to one counts as another species, and so as another step. Whether such a layer would form, or last at a process's temperature, isn't tested here.", "the_layer_alone_in_rev-vdW-DF2": {"copies_by_their_bonds": {"P to 2 Mo": 4}}, "known_errors": ["Against 9 binding energies of H, O and small molecules on Ru, Rh and Ir, derived from measurements, the mean absolute error was 0.33 eV (29% of the mean size) in rev-vdW-DF2, 0.49 (43%) in r²SCAN+rVV10, 0.33 (29%) in optB88-vdW and 0.29 (25%) in RPBE. In rev-vdW-DF2, all of them were too strong. RPBE's error is mostly that of NH₃ and two alkanes, which it binds too weakly or not at all. In rev-vdW-DF2, 7 differences between them of over 0.2 eV (0.61 on average) were 25% off, and 100% had the right sign. So rev-vdW-DF2 missed our pass mark (0.2 eV and 25%, with differences under 50% off and 85% right in sign). Trends between faces are barely tested. No measured case had a halogen, a precursor or a large ligand, or was on Mo or a compound.", "That check is of clean faces. Among spectators only two values were checked, water's binding among O on Ru and CO's barrier to burning among O on Rh (with 0.44 of a layer, against the measured 0.5), and the mean absolute error was 0.18 eV (20% of the mean size) in rev-vdW-DF2, 0.33 (37%) in r²SCAN+rVV10, 0.18 (21%) in optB88-vdW and 0.27 (30%) in RPBE. These are too few for a pass.", "A lower arrangement may exist. A fragment that is no step's reactant has seldom had such a start.", "Of 161 random states and tops on covered faces, a search twice as long from another seed found one lower by over 0.1 eV for 29 (18%), by 1.12 eV at most, and only a higher one for 25. It found one for 1 of the 2 that had none.", "In 14 random cases with no spin in the narrower cells, VASP's r²SCAN+rVV10 gave the saddles' heights over their two ends within 0.008 eV of this program's on average (1.0% of their mean size), and 0.04 eV at worst."], "search": "The learned potential PET-MAD relaxed 56 starts, and then 32 changes to the lowest. The starts brought the free molecule down onto the layer or into a hole in it, or took its poses from the clean face, so a lower form may lie behind a barrier. Some were set aside, as it broke up (7 starts). Another learned potential relaxed the lowest again. DFT relaxed 6 of the proposed structures.", "reaction": "H2(g) → H2*", "its_energy_eV": {"covered": {"rev-vdW-DF2": -0.48, "r²SCAN+rVV10": -0.46, "optB88-vdW": -0.46, "RPBE": -0.53, "range": "0.07 eV, 15% of their mean size (0.02 eV without RPBE)", "signs": "agree"}}, "in_rev-vdW-DF2": {"bonded": "H to 1 Mo (×2)", "bonds_to_the_slab_Å": {"H1–Mo(s)": [1.91], "H2–Mo(s)": [1.91]}, "own_bonds_Å": {"H1–H2": 0.86}, "bader_charge_e": -0.1, "bader_charges_e": {"H1": -0.05, "H2": -0.06}, "work_function_eV": {"the_layer_alone": 5.43, "with_it": 5.55}, "wavenumbers_cm-1": "274 329 369 856 1480 2690", "to_the_nearest_spectators_Å": ["H2–F(l) 2.87", "H1–F(l) 2.88", "H1–F(l) 3.31"], "structure_Å": "H1 0.00 0.00 1.82; H2 0.74 -0.43 1.85; Mo(s) 0.46 -0.23 -0.03; F(l) 1.96 -2.89 2.71; F(l) -1.62 -1.86 3.32; F(l) -2.74 1.14 3.27"}, "notes": ["So that value says nothing of the layer's effect, and isn't given."], "doubts": ["Some of these results are doubtful; see the notes after them."], "notes_on_the_results": {"doubts": ["On PET-MAD 7 of 56 starts of H2* broke up, so it may split where it reaches the slab, as most of those starts put it in a ready hole in the layer. Its state is only the lowest that stayed whole."]}, "run_times": ["a search for a fragment's layers with the learned potential PET-MAD (100 atoms): 1,724 s on 16 vCPUs (AMD EPYC).", "anneals by molecular dynamics, and relaxations with a learned potential, and not DFT (80 atoms): 136 s on one shared H100.", "relaxations with a learned potential, and not DFT, 2 runs (80 to 82 atoms): 1 to 2 s each on one shared H100.", "rev-vdW-DF2 relaxation of a slab in our DFT code, 10 runs (80 to 82 atoms): 126 to 492 s each on 16 vCPUs (AMD EPYC, Intel Xeon).", "rev-vdW-DF2 single point on a slab in our DFT code, with a search for lower electronic states, 5 runs (80 to 82 atoms): 33 to 462 s each on 16 vCPUs (AMD EPYC).", "a search for a fragment's poses with the learned potential PET-MAD (66 atoms): 113 s on 16 vCPUs (AMD EPYC).", "a search for a fragment's poses among spectators with the learned potential PET-MAD (82 atoms): 533 s on 16 vCPUs (AMD EPYC).", "r²SCAN+rVV10 single point on a slab in our DFT code, with a search for lower electronic states, 3 runs (80 to 82 atoms): 194 to 351 s each on 16 vCPUs (AMD EPYC, Intel Xeon).", "optB88-vdW single point on a slab in our DFT code, with a search for lower electronic states, 3 runs (80 to 82 atoms): 75 to 111 s each on 16 vCPUs (AMD EPYC, Intel Xeon).", "RPBE single point on a slab in our DFT code, with a search for lower electronic states, 3 runs (80 to 82 atoms): 42 to 93 s each on 16 vCPUs (AMD EPYC, Intel Xeon).", "rev-vdW-DF2 force constants of an adsorbate by finite differences in our DFT code (82 atoms): 266 s on 16 vCPUs (Intel Xeon).", "rev-vdW-DF2 relaxation with a molecule's height held in our DFT code, with the learned potential PET-MAD choosing the steps, 2 runs (82 atoms): 160 to 168 s each on 16 vCPUs (AMD EPYC)."]}